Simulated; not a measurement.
{"title": "H₂(g) + CH₃* → H* + CH₄(g), at a surface Ga atom on GaAs(111)A-2×2", "sort": "exchange with a surface group", "process": "epitaxy on GaAs from the vapour, or its doping, pretreatment or contamination", "equation": "H₂(g) + CH₃* → H* + CH₄(g)", "surface": "GaAs(111)A-2×2: one Ga vacancy in each 2×2 unit. It is clean but for the reacting site. The site is two bonded surface atoms (Ga and As), of which the first bears CH₃ and the second H. The step takes place at the first of those two atoms. In the equation, * marks a group on the surface.", "molecules": ["hydrogen"], "series": [{"series": "exchange with a surface group, as the reaction changes (crystal: GaAs; face: (111)A-2×2; cover of the other sites: none; other atom's group: H; at a surface Ga atom)", "what_changes": "the reaction", "here": "H₂(g) + CH₃* → H* + CH₄(g)"}, {"series": "exchange with a surface group, as the face changes (reaction: H₂(g) + CH₃* → H* + CH₄(g); crystal: GaAs; cover of the other sites: none; other atom's group: H; at a surface Ga atom)", "what_changes": "the face", "here": "(111)A-2×2"}, {"series": "exchange with a surface group, as the crystal changes (reaction: H₂(g) + CH₃* → H* + CH₄(g); face: (111)A-2×2; cover of the other sites: none; other atom's group: H)", "what_changes": "the crystal", "here": "GaAs, at a surface Ga atom"}], "method": {"slab": "The slab has 8 atomic layers, and was built at the bulk's r²SCAN+rVV10 lattice constants. Its lowest two layers are held, as is the underside's ending of H on three dangling bonds in four. The top's reconstruction and cover were chosen, and weren't tested against others. For this record DFT relaxed all but the 33 held atoms of the slab's 107 (Ga₄₅As₄₈CH₁₃), in a periodic cell of 13.83 by 13.83 Å at 60° (1.66 nm²) that is 27.5 Å high.", "dft": "Plane-wave PAW DFT in our DFT code, with a cutoff of 510 eV (around which the plane waves fade out), a 2×2 mesh of k-points shifted from Γ by 0.5 and 0.5 of a step, Gaussian smearing of 0.02 eV and a dipole correction. Each gas is one molecule in a box, at the same cutoff. Structures were converged on r²SCAN+rVV10's own forces, to 0.03 eV/Å unless a doubt says otherwise, by our optimiser, in which a learned potential only chooses the next point. Each energy is then a single point with a search for lower electronic states, magnetic ones included. The values in HSE06-D3(BJ), rev-vdW-DF2, RPBE and ωB97M-V are such single points on r²SCAN+rVV10's structures, and not those methods' own minima or saddles. RPBE has no dispersion term, so can put a state that dispersion binds, as it does a large adsorbed molecule, far too high.", "search": "Paths were searched with the potential PET-MAD (PET-MAD-S 1.6, learned from r²SCAN without spin), with D3(BJ) added. From 3 choices of reacting atoms it relaxed 112 poses with the bonds half made, tried to climb from 16 of them to saddles, and drove the bonds from 10 other starts, and found 17 paths, repeats included. A first search, which drew the gas to the group's own site, gave a higher path. This one drew it to the bare atoms beside that site. 2 of the lowest paths were then tried in DFT. The record gives one that runs downhill from the gas if there is one, and otherwise the lowest, preferring those without side reactions. Each saddle has a negative curvature in DFT, and was followed down on both sides. A lower path, or another reaction altogether, may exist. Any barrier between the gas and the path's start wasn't searched for in DFT.", "zero_point_terms": "They are harmonic, from the vibrations of 14 atoms at and around the reacting bonds, with all the others held. Each is for r²SCAN+rVV10's own states, and needn't suit a method whose value is between others.", "warnings": "The optimiser's points go through the program's interface for dynamics, which can warn of a trajectory's energy whenever the search jumps to an unrelated structure. A real change of electronic state at a given structure shows against its single point, and is then listed as a doubt."}, "known_errors": ["This sort of step hasn't been checked against measurements. Where 17 of our saddles' energies from the gas were set against experiments, mostly for small molecules on silicon and metals, r²SCAN+rVV10 was off by 0.38 eV on average (70% of their mean size), and too low in 16. On the same structures the error was 0.30 eV (55%) in rev-vdW-DF2, 0.28 eV (51%) in RPBE.", "In 94 random steps of this kind, a second search with two to four times the tries found a path more than 0.1 eV lower, or one with no barrier, in 6, where barriers averaged 1.0 eV. Six slower ones hadn't ended, and neither search can find a mechanism that wasn't among its routes.", "On our structures, mostly of non-metals, VASP's single points repeated 133 of r²SCAN+rVV10's barriers to 0.008 eV on average (1% of their mean size), and 159 reaction energies to 0.012 eV (1%). A finer k-mesh moved such values by under 0.01 eV on average (under 1%), and by 0.17 eV at most.", "Energies are electronic ones, extrapolated to no smearing, with no zero-point, thermal or entropy terms and no spin–orbit coupling. They hold for this slab and coverage, and the slab's size wasn't varied for this case."], "reacting_bonds": {"site_and_mechanism": "the molecule's H atom bonds to the surface group's C atom, and the rest of the molecule stays on the surface", "bonds_to_form": ["H109–C104"], "bonds_to_break": ["H108–H109", "Ga4–C104"], "pairs_that_the_search_drew_together": ["H108–Ga3"]}, "outcome": "One saddle was found on the path.", "values": [{"quantity": "barrier", "definition": "The energy of the saddle less that of the path's start.", "eV": {"r²SCAN+rVV10": 1.44, "HSE06-D3(BJ)": 1.49, "rev-vdW-DF2": 1.45, "RPBE": 1.58, "ωB97M-V": 1.75}, "agreement": "The slab's 4 methods with dispersion span 0.31 eV, or 22% of r²SCAN+rVV10's value.", "zero_point_term_to_add_eV": {"r²SCAN+rVV10": 0.01}}, {"quantity": "saddle's energy from the gas", "definition": "The energy of the saddle less that of the reactants apart. It's negative where the saddle lies below the gas's level.", "eV": {"r²SCAN+rVV10": 1.38, "HSE06-D3(BJ)": 1.41, "rev-vdW-DF2": 1.4, "RPBE": 1.62, "ωB97M-V": 1.66}, "agreement": "The slab's 4 methods with dispersion agree on the sign, and span 0.28 eV, or 20% of r²SCAN+rVV10's value. RPBE, without dispersion, has the same sign as r²SCAN+rVV10.", "zero_point_term_to_add_eV": {"r²SCAN+rVV10": 0.06}}, {"quantity": "reverse barrier", "definition": "The energy of the saddle less that of the path's end.", "eV": {"r²SCAN+rVV10": 1.86, "HSE06-D3(BJ)": 1.93, "rev-vdW-DF2": 1.82, "RPBE": 2.01, "ωB97M-V": 2.18}, "agreement": "The slab's 4 methods with dispersion span 0.36 eV, or 19% of r²SCAN+rVV10's value.", "zero_point_term_to_add_eV": {"r²SCAN+rVV10": -0.12}}, {"quantity": "largest rise", "definition": "Each method's own largest rise from one state to a later one, between the reactants and the products, among the states that it calculated. In r²SCAN+rVV10 it's from the path's start to the saddle.", "eV": {"r²SCAN+rVV10": 1.44, "HSE06-D3(BJ)": 1.49, "rev-vdW-DF2": 1.45, "RPBE": 1.62, "ωB97M-V": 1.75}, "agreement": "The slab's 4 methods with dispersion span 0.31 eV, or 22% of r²SCAN+rVV10's value.", "zero_point_term_to_add_eV": {"r²SCAN+rVV10": 0.01}}, {"quantity": "adsorption energy", "definition": "The energy of the path's start less that of the reactants apart. It's negative where the gas binds, before it reacts. Only places near the reacting sites were searched.", "eV": {"r²SCAN+rVV10": -0.06, "HSE06-D3(BJ)": -0.08, "rev-vdW-DF2": -0.05, "RPBE": 0.04, "ωB97M-V": -0.08}, "agreement": "The slab's 4 methods with dispersion agree on the sign, and span 0.03 eV. RPBE, without dispersion, has the opposite sign to r²SCAN+rVV10.", "zero_point_term_to_add_eV": {"r²SCAN+rVV10": 0.05}}, {"quantity": "reaction energy", "definition": "The energy of the products apart less that of the reactants apart. It's negative where the step releases energy. The surface after was relaxed from this path's end, and may not be in its lowest form.", "eV": {"r²SCAN+rVV10": -0.33, "HSE06-D3(BJ)": -0.34, "rev-vdW-DF2": -0.3, "RPBE": -0.46, "ωB97M-V": -0.35}, "agreement": "The slab's 4 methods with dispersion agree on the sign, and span 0.05 eV, or 15% of r²SCAN+rVV10's value. RPBE, without dispersion, has the same sign as r²SCAN+rVV10.", "zero_point_term_to_add_eV": {"r²SCAN+rVV10": 0.16}}, {"quantity": "reaction energy before anything leaves", "definition": "The energy of the path's end less that of the reactants apart.", "eV": {"r²SCAN+rVV10": -0.48, "HSE06-D3(BJ)": -0.52, "rev-vdW-DF2": -0.42, "RPBE": -0.39, "ωB97M-V": -0.52}, "agreement": "The slab's 4 methods with dispersion agree on the sign, and span 0.10 eV, or 21% of r²SCAN+rVV10's value. RPBE, without dispersion, has the same sign as r²SCAN+rVV10.", "zero_point_term_to_add_eV": {"r²SCAN+rVV10": 0.18}}, {"quantity": "desorption energy of what leaves", "definition": "The energy of the products apart less that of the path's end. It includes the surface's relaxation afterwards, and no barrier to it was searched for.", "eV": {"r²SCAN+rVV10": 0.15, "HSE06-D3(BJ)": 0.18, "rev-vdW-DF2": 0.12, "RPBE": -0.08, "ωB97M-V": 0.17}, "agreement": "The slab's 4 methods with dispersion agree on the sign, and span 0.06 eV, or 40% of r²SCAN+rVV10's value. RPBE, without dispersion, has the opposite sign to r²SCAN+rVV10.", "zero_point_term_to_add_eV": {"r²SCAN+rVV10": -0.02}}], "rate_constants": {"about": "log₁₀ of rates in s⁻¹ over one saddle at one site, by harmonic transition-state theory. Each takes its method's energies, and r²SCAN+rVV10's quantum vibrations of the atoms that the zero-point terms cover, with those under 50 cm⁻¹ raised to that. The spread is that of the methods with dispersion. It isn't the whole error, since tunnelling, other paths, anharmonic motion and the other atoms' entropy are left out. None is given where a barrier is too low for the theory, or from a molecule that the method binds by under 3kT. They haven't been checked against measurements, and aren't rates of growth or etching.", "tables": [{"of": "From the gas over the saddle. It's for a free site and an ideal gas at 1 Torr, and holds while adsorbed molecules mostly desorb again. None is given where they would mostly fill the site.", "rates": [{"celsius": 400, "log10_per_second": {"r²SCAN+rVV10": -7.1, "HSE06-D3(BJ)": -7.3, "rev-vdW-DF2": -7.3, "RPBE": -8.9, "ωB97M-V": -9.2}, "spread_in_decades": 2.1}, {"celsius": 550, "log10_per_second": {"r²SCAN+rVV10": -5.2, "HSE06-D3(BJ)": -5.4, "rev-vdW-DF2": -5.4, "RPBE": -6.7, "ωB97M-V": -7.0}, "spread_in_decades": 1.8}, {"celsius": 700, "log10_per_second": {"r²SCAN+rVV10": -3.9, "HSE06-D3(BJ)": -4.0, "rev-vdW-DF2": -4.0, "RPBE": -5.1, "ωB97M-V": -5.4}, "spread_in_decades": 1.5}]}]}, "notes": ["A separate search over sites and conformers found no product of this equation alone that lies more than 0.05 eV below this path's."], "states": {"about": "All of these are r²SCAN+rVV10's, unless a key names another method. An atom's number is its place in the cell, and a bonded neighbour is any atom within about 1.3 times the sum of the covalent radii, which at a saddle can be a mere contact. Energies count from the surface before the step, with any arriving gas far away. An imaginary wavenumber is from DFT's curvature along a direction that the optimiser's model gave, so its size is a lower limit. Stiff vibrations are the harmonic ones above 1300 cm⁻¹, of the atoms around the reacting bonds alone. A slab's gap and edges are those of the whole thin slab at its k-points, surface states and underside included, so they aren't the material's own. Those points omit Γ, so they can overstate even the slab's gap, and serve only to compare states. Where a molecule has no bound empty level, its LUMO is a state of its box. The dipole is the whole cell's, and is positive where its positive end is on top.", "in_order": [{"state": "the surface before the step", "is": "a minimum", "lengths_Å": {"Ga4–C104": 1.97}, "stiff_vibrations_per_cm": [1447, 1448, 2144, 3027, 3108, 3113], "bonded_neighbours_Å": {"Ga3": "As15 2.38, As13 2.40, As10 2.43", "Ga4": "C104 1.97, As17 2.45, As13 2.50, As14 2.51", "C104": "H106 1.09, H105 1.09, H107 1.09, Ga4 1.97"}, "bader_charges_e": {"Ga3": 0.67, "Ga4": 0.94, "C104": -0.38}, "gap_eV": {"r²SCAN+rVV10": 1.32, "HSE06-D3(BJ)": 1.69}, "band_edges_from_the_vacuum_eV": {"r²SCAN+rVV10": {"highest_filled": -4.56, "lowest_empty": -3.23}, "HSE06-D3(BJ)": {"highest_filled": -4.69, "lowest_empty": -3.0}}, "dipole_e_Å": 0.02}, {"state": "the arriving gas", "is": "a molecule of H₂", "lengths_Å": {"H108–H109": 0.74}, "stiff_vibrations_per_cm": [4431], "bonded_neighbours_Å": {"H108": "H109 0.74", "H109": "H108 0.74"}, "bader_charges_e": {"H108": 0.0, "H109": 0.0}, "homo_lumo_gap_eV": {"r²SCAN+rVV10": 10.91, "HSE06-D3(BJ)": 11.48}}, {"state": "the path's start", "is": "a minimum", "energy_eV": -0.06, "lengths_Å": {"H109–C104": 3.54, "H108–H109": 0.74, "Ga4–C104": 1.97, "H108–Ga3": 3.04}, "stiff_vibrations_per_cm": [1447, 1449, 2144, 3020, 3108, 3111, 4375], "bonded_neighbours_Å": {"Ga3": "As15 2.38, As13 2.40, As10 2.43", "Ga4": "C104 1.97, As17 2.44, As13 2.49, As14 2.51", "C104": "H106 1.09, H105 1.09, H107 1.09, Ga4 1.97", "H108": "H109 0.74", "H109": "H108 0.74"}, "bader_charges_e": {"Ga3": 0.69, "Ga4": 0.93, "C104": -0.38, "H108": 0.0, "H109": 0.0, "sum over the atoms from the gas": 0.0}, "gap_eV": {"r²SCAN+rVV10": 1.33, "HSE06-D3(BJ)": 1.69}, "dipole_e_Å": 0.05}, {"state": "the saddle", "is": "a saddle", "energy_eV": 1.38, "lengths_Å": {"H109–C104": 1.47, "H108–H109": 0.99, "Ga4–C104": 2.21, "H108–Ga3": 1.81}, "angles_deg": {"H108–H109–C104": 162, "Ga4–C104–H109": 78}, "imaginary_wavenumber_per_cm": 1109, "stiff_vibrations_per_cm": [1368, 1444, 1473, 1497, 2165, 2921, 3053, 3125], "bonded_neighbours_Å": {"Ga3": "H108 1.81, As13 2.40, As15 2.41, As10 2.52", "Ga4": "C104 2.21, As13 2.40, As17 2.42, As14 2.54", "C104": "H106 1.09, H107 1.09, H105 1.11, Ga4 2.21", "H108": "H109 0.99, Ga3 1.81", "H109": "H108 0.99"}, "bader_charges_e": {"Ga3": 0.77, "Ga4": 0.86, "C104": -0.42, "H108": -0.34, "H109": 0.24}, "gap_eV": {"r²SCAN+rVV10": 1.33, "HSE06-D3(BJ)": 1.7}, "dipole_e_Å": 0.18}, {"state": "the path's end", "is": "a minimum", "energy_eV": -0.48, "lengths_Å": {"H109–C104": 1.09, "H108–H109": 2.96, "Ga4–C104": 3.38, "H108–Ga3": 1.56}, "bonded_neighbours_Å": {"Ga3": "H108 1.56, As15 2.44, As13 2.49, As10 2.50", "Ga4": "As17 2.38, As13 2.40, As14 2.44", "C104": "H106 1.09, H107 1.09, H109 1.09, H105 1.09", "H108": "Ga3 1.56", "H109": "C104 1.09"}, "bader_charges_e": {"Ga3": 0.85, "Ga4": 0.69, "C104": 0.0, "H108": -0.37, "H109": 0.0}, "gap_eV": {"r²SCAN+rVV10": 1.31, "HSE06-D3(BJ)": 1.68}, "dipole_e_Å": 0.01}, {"state": "the surface after the step", "is": "a minimum", "lengths_Å": {"H108–Ga3": 1.56}, "stiff_vibrations_per_cm": [1922, 2149], "bonded_neighbours_Å": {"Ga3": "H108 1.56, As15 2.44, As13 2.49, As10 2.50", "Ga4": "As17 2.38, As13 2.40, As14 2.43", "H108": "Ga3 1.56"}, "bader_charges_e": {"Ga3": 0.86, "Ga4": 0.68, "H108": -0.37}, "gap_eV": {"r²SCAN+rVV10": 1.3, "HSE06-D3(BJ)": 1.66}, "band_edges_from_the_vacuum_eV": {"r²SCAN+rVV10": {"highest_filled": -4.67, "lowest_empty": -3.37}, "HSE06-D3(BJ)": {"highest_filled": -4.79, "lowest_empty": -3.13}}, "dipole_e_Å": -0.07}, {"state": "the leaving gas", "is": "a molecule of CH₄", "lengths_Å": {"H109–C104": 1.09}, "bonded_neighbours_Å": {"C104": "H107 1.09, H105 1.09, H109 1.09, H106 1.09", "H109": "C104 1.09"}, "bader_charges_e": {"C104": 0.02, "H109": -0.01}, "homo_lumo_gap_eV": {"r²SCAN+rVV10": 9.74, "HSE06-D3(BJ)": 10.18}}]}, "structures": {"about": "Positions in Å of the reacting groups and the atoms that hold them, with the vacuum along +z. The slab is periodic in its plane, so two bonded atoms may be printed a cell apart. The minima and saddles are r²SCAN+rVV10's.", "the path's start": "Ga3 12.79 2.12 17.48; Ga4 9.24 4.14 18.20; As10 13.86 -0.06 17.30; As13 10.40 2.16 17.24; As14 6.90 4.00 17.29; As15 14.18 4.05 17.40; As17 10.22 6.24 17.43; C104 9.14 3.90 20.16; H105 8.51 4.67 20.59; H106 8.73 2.92 20.40; H107 10.14 3.99 20.60; H108 12.81 1.76 20.50; H109 12.11 1.99 20.41", "the saddle": "Ga3 12.64 2.20 17.82; Ga4 9.44 4.01 17.93; As10 13.82 0.02 17.40; As13 10.40 2.03 16.97; As14 6.96 3.99 17.37; As15 14.16 4.03 17.41; As17 10.26 6.24 17.44; C104 9.77 3.66 20.09; H105 8.80 4.19 20.05; H106 9.54 2.71 20.57; H107 10.38 4.29 20.73; H108 11.86 2.64 19.39; H109 10.99 3.10 19.50", "the path's end": "Ga3 12.80 2.08 18.17; Ga4 9.27 4.15 17.49; As10 13.85 -0.01 17.29; As13 10.49 2.10 17.24; As14 6.85 3.99 17.30; As15 14.13 3.99 17.43; As17 10.25 6.32 17.41; C104 9.47 4.00 20.87; H105 8.73 4.45 20.21; H106 9.02 3.15 21.38; H107 9.79 4.75 21.59; H108 12.66 1.93 19.72; H109 10.34 3.66 20.30"}, "run_times": ["relaxations with the learned potential PET-MAD and D3(BJ) (107 atoms): 23 s on 8 vCPUs (AMD EPYC).", "search for the step's paths with the learned potential PET-MAD and D3(BJ), 2 runs (109 atoms): 894 to 1,246 s each on 16 vCPUs (AMD EPYC).", "r²SCAN+rVV10 relaxation in our DFT code, with the learned potential PET-MAD choosing the steps, 8 runs (104 to 109 atoms): 184 to 484 s each on 16 vCPUs (AMD EPYC, AMD EPYC 9755, Intel Xeon).", "r²SCAN+rVV10 single point in our DFT code, with a search for lower electronic states, 14 runs (104 to 109 atoms): 210 to 736 s each on 16 vCPUs (AMD EPYC, Intel Xeon).", "r²SCAN+rVV10 relaxation of a molecule in our DFT code, with the learned potential PET-MAD choosing the steps, 3 runs (2 to 5 atoms): 15 to 64 s each on 8 vCPUs (AMD EPYC, Intel Xeon).", "r²SCAN+rVV10 single point of a molecule in our DFT code, with a search for lower electronic states, 3 runs (2 to 5 atoms): 15 to 50 s each on 8 vCPUs (AMD EPYC, Intel Xeon).", "r²SCAN+rVV10 search for saddles and their ends in our DFT code, with the learned potential PET-MAD choosing the steps, 2 runs (109 atoms): 1,884 to 2,091 s each on 16 vCPUs (AMD EPYC, Intel Xeon).", "rev-vdW-DF2 single point of a molecule in our DFT code, with a search for lower electronic states, 3 runs (2 to 5 atoms): 9 to 115 s each on 8 vCPUs (AMD EPYC, Intel Xeon).", "RPBE single point of a molecule in our DFT code, with a search for lower electronic states, 3 runs (2 to 5 atoms): 5 to 19 s each on 8 vCPUs (AMD EPYC, Intel Xeon).", "HSE06-D3(BJ) single point of a molecule in our DFT code, with a search for lower electronic states, 3 runs (2 to 5 atoms): 9 to 24 s each on 8 vCPUs (AMD EPYC, Intel Xeon).", "ωB97M-V single point of a molecule in our DFT code, with a search for lower electronic states, 3 runs (2 to 5 atoms): 22 to 65 s each on 8 vCPUs (AMD EPYC, Intel Xeon).", "rev-vdW-DF2 single point in our DFT code, with a search for lower electronic states (107 atoms): 221 s on 16 vCPUs (Intel Xeon).", "RPBE single point in our DFT code, with a search for lower electronic states (107 atoms): 296 s on 16 vCPUs (Intel Xeon).", "HSE06-D3(BJ) single point in our DFT code, with a search for lower electronic states (107 atoms): 850 s on 32 vCPUs (Intel Xeon).", "ωB97M-V single point in our DFT code, with a search for lower electronic states (107 atoms): 11,695 s on 32 vCPUs (Intel Xeon).", "rev-vdW-DF2 single points on 4 structures in our DFT code, with a search for lower electronic states, 2 runs (109 atoms): 900 to 1,135 s each on 16 vCPUs (AMD EPYC, Intel Xeon).", "RPBE single points on 4 structures in our DFT code, with a search for lower electronic states, 2 runs (109 atoms): 2,052 to 2,682 s each on 16 vCPUs (Intel Xeon).", "HSE06-D3(BJ) single points on 4 structures in our DFT code, with a search for lower electronic states (109 atoms): 5,873 s on 32 vCPUs (AMD EPYC 9755).", "ωB97M-V single points on 4 structures in our DFT code, with a search for lower electronic states (109 atoms): 11,816 s on 32 vCPUs (AMD EPYC).", "r²SCAN+rVV10 force constants by finite differences in our DFT code, 10 runs (104 to 109 atoms): 1,473 to 5,129 s each on 16 vCPUs (AMD EPYC, Intel Xeon).", "r²SCAN+rVV10 force constants by finite differences in our DFT code, 3 runs (2 to 5 atoms): 22 to 180 s each on 8 vCPUs (AMD EPYC, Intel Xeon).", "HSE06-D3(BJ) single points on 4 structures in our DFT code, with a search for lower electronic states (109 atoms): 142 s on one H100.", "ωB97M-V single points on 4 structures in our DFT code, with a search for lower electronic states (109 atoms): 432 s on one H100.", "search for the lowest product with the learned potential PET-MAD and D3(BJ) (109 atoms): 198 s on 16 vCPUs (AMD EPYC)."]}